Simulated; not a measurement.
{"material": "amorphous Hf₀.₆Ta₀.₄O₂.₂ on InP", "family": "amorphous insulators on silicon, germanium and other cubic channels", "design": {"channel": "InP", "host": "Hf", "guest": "Ta", "share": 0.4, "nitrogen": 0}, "what": "one cell of amorphous Hf₀.₆Ta₀.₄O₂.₂", "formula": "Hf18Ta12O66", "method": "Quenched from the melt with the learned potential PET-MAD, which also gave the vibrations, and relaxed with its cell in r²SCAN (our DFT code). The gap with vibrations is from one snapshot, so its difference from the gap at rest is noisy. A gap is at Γ. It passes over one filled level for every 20 anions, and up to as many empty ones that are spread over fewer than ten atoms. The optical permittivity is from r²SCAN in VASP.", "check_against_measurements": {"summary": "This method failed its check, against internal photoemission from one group on 12 channels and photoemission from seven groups on silicon. Between channels, a change in the insulator's conduction edge over the channel's valence edge was 0.68 eV off (root mean square), where 0.5 was allowed and predicting no change gives 0.70. A change of insulator was 0.69 eV off for electrons, against 0.64, and 0.87 for holes, against 0.92. Without silica, both were about twice as far off as predicting no change. Against internal photoemission, the conduction edges of insulators other than silica lay 0.5 eV too low on silicon, on average, and 0.5 eV too high on germanium. Barriers for holes were 0.7 eV too high on average, and Al₂O₃'s and HfO₂'s on silicon 0.9 to 2.3 eV too high. Nine of the alloy channels weren't compared, SiGe among them. The channel's gap, which the barrier for electrons subtracts, is unchecked, as are the density, the permittivity and the bonds.", "properties": {}}, "caveats": ["By our own rule, a cell is partly crystallised if its cations' strongest Bragg peak is over half a perfect crystal's. Glassy ones have 0.15 to 0.4 of it, and some lie between.", "The hybrid's gaps of these glasses can miss those of real films by about 2 eV either way. Silica's is 9.9 eV against a measured 8.9 (Afanas'ev and Stesmans, 2000)."], "quench_ps": 13.8, "partly_crystallised": false, "density_g_cm3": 7.909, "optical_permittivity_zz": 3.935, "gap_ev": {"r2scan": 4.36, "hse06": 5.263, "dielectric_dependent_pbe0": 6.074, "dielectric_dependent_pbe0_with_vibrations": 6.128}, "cations": {"Hf": {"anions_around": 6.278, "median_bond_angstrom": 2.104}, "Ta": {"anions_around": 5.917, "median_bond_angstrom": 1.994}}, "largest_force_left_ev_angstrom": 0.033, "structure_from_learned_potential": {"lattice_angstrom": [[11.062, 0.0, 0.0], [0.0, 11.062, 0.0], [0.0, 0.0, 11.062]], "sites_fractional": [["Hf", 0.3421, 0.7042, 0.4087], ["O", 0.8903, 0.2006, 0.946], ["O", 0.2052, 0.8352, 0.0652], ["O", 0.2555, 0.3117, 0.9674], ["Hf", 0.4417, 0.214, 0.3123], ["Ta", 0.2145, 0.6846, 0.1425], ["Ta", 0.7463, 0.3325, 0.3002], ["Hf", 0.196, 0.474, 0.8836], ["O", 0.7073, 0.8407, 0.7834], ["O", 0.8637, 0.0538, 0.5183], ["O", 0.5778, 0.9946, 0.6351], ["Ta", 0.1767, 0.5837, 0.5919], ["O", 0.3665, 0.6422, 0.2251], ["O", 0.3583, 0.9723, 0.6706], ["O", 0.0966, 0.8441, 0.7846], ["Ta", 0.7679, 0.6478, 0.7138], ["Ta", 0.2017, 0.1918, 0.8433], ["O", 0.2259, 0.5527, 0.4098], ["Hf", 0.1446, 0.3761, 0.4153], ["O", 0.6352, 0.7625, 0.0611], ["O", 0.8619, 0.7767, 0.6426], ["O", 0.4522, 0.9116, 0.0757], ["O", 0.4717, 0.3711, 0.4218], ["O", 0.104, 0.0855, 0.7431], ["O", 0.5332, 0.2214, 0.7123], ["Hf", 0.1936, 0.9033, 0.648], ["O", 0.3149, 0.2119, 0.7238], ["O", 0.1026, 0.0079, 0.5284], ["Ta", 0.1369, 0.9236, 0.3677], ["Hf", 0.2924, 0.9953, 0.0704], ["Hf", 0.7509, 0.9324, 0.6208], ["O", 0.0925, 0.3232, 0.8067], ["O", 0.8255, 0.5998, 0.1271], ["O", 0.4876, 0.8181, 0.3588], ["Hf", 0.9551, 0.4769, 0.1661], ["Hf", 0.4173, 0.3168, 0.5923], ["O", 0.1853, 0.0134, 0.2405], ["Hf", 0.2328, 0.28, 0.1487], ["O", 0.8272, 0.3413, 0.1554], ["O", 0.3637, 0.3837, 0.1911], ["Hf", 0.4634, 0.6109, 0.7397], ["O", 0.0277, 0.2565, 0.511], ["O", 0.195, 0.7757, 0.3067], ["O", 0.5125, 0.0385, 0.305], ["O", 0.2538, 0.4011, 0.5747], ["O", 0.7597, 0.4417, 0.9416], ["Ta", 0.9605, 0.0852, 0.042], ["O", 0.3555, 0.4849, 0.8024], ["O", 0.8575, 0.6815, 0.866], ["O", 0.6112, 0.6649, 0.6212], ["O", 0.2446, 0.5824, 0.0136], ["O", 0.9238, 0.934, 0.984], ["Ta", 0.9773, 0.1293, 0.6229], ["O", 0.5834, 0.3032, 0.2349], ["Ta", 0.464, 0.0793, 0.7613], ["Hf", 0.9263, 0.8458, 0.8247], ["O", 0.5308, 0.4553, 0.6354], ["O", 0.3026, 0.8963, 0.4654], ["O", 0.8829, 0.005, 0.731], ["O", 0.5614, 0.0144, 0.8804], ["O", 0.3228, 0.0642, 0.8994], ["O", 0.6296, 0.6274, 0.8457], ["O", 0.8536, 0.4876, 0.7268], ["O", 0.7143, 0.3552, 0.4952], ["O", 0.6696, 0.4974, 0.323], ["Ta", 0.7041, 0.5858, 0.0131], ["O", 0.0989, 0.3717, 0.2299], ["Hf", 0.4923, 0.4916, 0.2515], ["Hf", 0.5669, 0.8787, 0.2094], ["Hf", 0.5707, 0.8344, 0.907], ["O", 0.495, 0.5977, 0.4114], ["Hf", 0.8827, 0.4026, 0.5551], ["O", 0.5715, 0.5276, 0.0936], ["O", 0.902, 0.4142, 0.3599], ["O", 0.0673, 0.6205, 0.1837], ["Ta", 0.8186, 0.0082, 0.3369], ["O", 0.2562, 0.2498, 0.3477], ["O", 0.9229, 0.092, 0.201], ["Ta", 0.6234, 0.5157, 0.4983], ["O", 0.8867, 0.2596, 0.6922], ["O", 0.6967, 0.924, 0.4424], ["O", 0.1287, 0.5792, 0.7531], ["O", 0.0387, 0.4977, 0.5348], ["O", 0.4323, 0.1503, 0.4915], ["O", 0.1305, 0.1206, 0.0217], ["Hf", 0.4774, 0.9728, 0.4766], ["O", 0.1431, 0.7494, 0.5535], ["O", 0.0147, 0.4457, 0.9903], ["Hf", 0.9032, 0.3672, 0.8655], ["O", 0.7569, 0.1667, 0.3459], ["O", 0.3489, 0.6548, 0.5982], ["O", 0.4303, 0.7638, 0.8304], ["O", 0.3571, 0.1456, 0.1529], ["O", 0.7328, 0.942, 0.2077], ["O", 0.7858, 0.5692, 0.5399], ["O", 0.9675, 0.9122, 0.3483]]}, "structure_after_r2scan": {"lattice_angstrom": [[11.192, 0.076, 0.334], [0.076, 11.033, -0.0], [0.334, -0.0, 10.961]], "sites_fractional": [["Hf", 0.3441, 0.704, 0.4105], ["O", 0.8937, 0.2018, 0.9455], ["O", 0.2236, 0.8251, 0.062], ["O", 0.243, 0.3013, 0.9675], ["Hf", 0.4476, 0.217, 0.3089], ["Ta", 0.2218, 0.6783, 0.1452], ["Ta", 0.7506, 0.3288, 0.3025], ["Hf", 0.1901, 0.4687, 0.8886], ["O", 0.6941, 0.8357, 0.7744], ["O", 0.861, 0.0605, 0.5155], ["O", 0.5752, 0.9952, 0.6201], ["Ta", 0.1729, 0.5854, 0.5991], ["O", 0.3722, 0.6394, 0.2265], ["O", 0.3567, 0.9692, 0.663], ["O", 0.0889, 0.8444, 0.7856], ["Ta", 0.7572, 0.6492, 0.7124], ["Ta", 0.1918, 0.1839, 0.842], ["O", 0.2307, 0.5544, 0.4142], ["Hf", 0.1495, 0.38, 0.42], ["O", 0.6446, 0.7738, 0.0574], ["O", 0.8619, 0.7739, 0.6445], ["O", 0.4561, 0.914, 0.0777], ["O", 0.4736, 0.3709, 0.4225], ["O", 0.0989, 0.0839, 0.7355], ["O", 0.5272, 0.2229, 0.7121], ["Hf", 0.1886, 0.9089, 0.6467], ["O", 0.3103, 0.205, 0.7201], ["O", 0.0954, 0.0062, 0.5246], ["Ta", 0.1329, 0.9187, 0.3654], ["Hf", 0.2943, 0.995, 0.0685], ["Hf", 0.7495, 0.9315, 0.6159], ["O", 0.0939, 0.3217, 0.8048], ["O", 0.8293, 0.6024, 0.1332], ["O", 0.491, 0.8221, 0.3616], ["Hf", 0.9604, 0.4833, 0.1766], ["Hf", 0.413, 0.3202, 0.5961], ["O", 0.1843, 0.0102, 0.2369], ["Hf", 0.2493, 0.2947, 0.1515], ["O", 0.8448, 0.3383, 0.1601], ["O", 0.3861, 0.3814, 0.1867], ["Hf", 0.4574, 0.6109, 0.7432], ["O", 0.0265, 0.2578, 0.5077], ["O", 0.201, 0.7714, 0.3083], ["O", 0.5151, 0.0416, 0.3049], ["O", 0.2502, 0.4023, 0.5787], ["O", 0.7635, 0.4455, 0.9501], ["Ta", 0.9553, 0.0792, 0.0373], ["O", 0.3497, 0.4793, 0.7984], ["O", 0.8391, 0.6841, 0.8742], ["O", 0.6051, 0.6664, 0.6194], ["O", 0.2497, 0.5565, 0.028], ["O", 0.9071, 0.9316, 0.9814], ["Ta", 0.9714, 0.129, 0.6203], ["O", 0.596, 0.3034, 0.233], ["Ta", 0.4613, 0.0776, 0.7554], ["Hf", 0.9184, 0.8442, 0.8212], ["O", 0.5275, 0.456, 0.6351], ["O", 0.2946, 0.8967, 0.4638], ["O", 0.8773, 0.002, 0.7285], ["O", 0.5563, 0.0109, 0.87], ["O", 0.3236, 0.0625, 0.8945], ["O", 0.6218, 0.6245, 0.8456], ["O", 0.8511, 0.4932, 0.7291], ["O", 0.7167, 0.3573, 0.4973], ["O", 0.6748, 0.4961, 0.3223], ["Ta", 0.7213, 0.6, 0.0132], ["O", 0.1127, 0.3888, 0.2343], ["Hf", 0.5039, 0.4947, 0.2509], ["Hf", 0.572, 0.8854, 0.2077], ["Hf", 0.5603, 0.8319, 0.9099], ["O", 0.4974, 0.5997, 0.4125], ["Hf", 0.8809, 0.4064, 0.5561], ["O", 0.5823, 0.5458, 0.0965], ["O", 0.9029, 0.4208, 0.3609], ["O", 0.0668, 0.6311, 0.1847], ["Ta", 0.8226, 0.0041, 0.3328], ["O", 0.2623, 0.2557, 0.3461], ["O", 0.9337, 0.0894, 0.2025], ["Ta", 0.6234, 0.5185, 0.4984], ["O", 0.8853, 0.2633, 0.6959], ["O", 0.7218, 0.902, 0.4393], ["O", 0.1228, 0.5797, 0.764], ["O", 0.0383, 0.5005, 0.5415], ["O", 0.4238, 0.1544, 0.4909], ["O", 0.1232, 0.0936, 0.0031], ["Hf", 0.4617, 0.9753, 0.4793], ["O", 0.1404, 0.7504, 0.5575], ["O", 0.0134, 0.4496, 0.9914], ["Hf", 0.9048, 0.3701, 0.8688], ["O", 0.7542, 0.1623, 0.3473], ["O", 0.3437, 0.6554, 0.6036], ["O", 0.4221, 0.7609, 0.8404], ["O", 0.3566, 0.1449, 0.1504], ["O", 0.7354, 0.9513, 0.2032], ["O", 0.7826, 0.5709, 0.5402], ["O", 0.9696, 0.9041, 0.3444]]}, "run_times": ["r²SCAN and HSE06 on the channel's crystal in our DFT code (8 atoms): 28 s on 16 vCPUs (AMD EPYC).", "melt, quench and vibrations of the glass with PET-MAD, 6 runs (96 atoms): 2,324 to 2,488 s each on 4 vCPUs (AMD EPYC).", "r²SCAN relaxation of the glass in our DFT code, 6 runs (96 atoms): 133 to 468 s each on 16 vCPUs (AMD EPYC, Intel Xeon).", "levels of the glass in our DFT code, once with HSE06 and twice with dielectric-dependent PBE0, 6 runs (96 atoms): 323 to 641 s each on 16 vCPUs (AMD EPYC, Intel Xeon).", "melt and quench of the insulator on the channel with PET-MAD, 10 runs (244 atoms): 1,042 to 1,376 s each on 16 vCPUs (AMD EPYC).", "r²SCAN relaxation of the stack in our DFT code, 10 runs (244 atoms): 355 to 905 s each on 16 vCPUs (AMD EPYC, Intel Xeon)."]}